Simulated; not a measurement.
{"formula": "Tl2Ta2O7", "space_group": "Fd-3m", "property": "optical response and colour of a metal", "method": {"name": "r²SCAN", "program": "dft", "known_error": "In our tests on 21 metals, its reflectance near 633 nm missed the measured one by 4 percentage points in the median, but by 19 to 28 in copper, TiN and AuAl₂, and in an earlier test by 38 in VN."}, "notes": ["The spectrum is that of independent particles, without local fields or spin–orbit coupling. The free electrons' damping isn't calculated, but taken as 0.1 eV. The transitions between bands are smeared by 0.1 eV, and their lifetimes, which would smooth peaks and dips, are left out.", "A reflectance is a flat surface's at normal incidence, and the colour is that of its mirror reflection in daylight. They and ε are means over polarisations. The film is free-standing and has that mean ε, and the sunlight is AM1.5G. The sphere is far smaller than the wavelength, and a value for a range is a mean over photon energy."], "caution": "Some of these results are doubtful; see the notes after them.", "values": {"unscreened_plasma_energy_of_free_electrons_eV": null, "lowest_plasmon_eV": null, "interband_onset_eV": null, "reflectance_percent": {"450 nm": 24, "550 nm": 15, "633 nm": 11, "650 nm": 10}, "permittivity_at_633_nm": {"ε1": 3.9, "ε2": 0.09}, "interband_ε2": {"0.5 eV": 15, "0.75 eV": 18, "1 eV": 19, "1.25 eV": 2.7, "1.5 eV": 1.9, "2 eV": 0.07, "3 eV": 3.9, "5 eV": 8.5}, "colour_CIELAB": {"L*": 46, "a*": -1, "b*": -16, "C*": 16}, "sunlight_absorbed_by_an_opaque_piece_percent": 74, "daylight_through_a_10_nm_film_percent": 94, "absorption_of_a_small_sphere_in_water_um2_per_um3": {"400 to 700 nm": 2.0, "700 to 1350 nm": 14}, "mean_interband_ε2_from_800_to_2500_nm": 11}, "structure": {"origin_choice": 2, "cell": {"a": 10.624}, "sites": [["Tl", "16c", 0, 0, 0], ["Ta", "16d", 0.5, 0.5, 0.5], ["O", "8a", 0.125, 0.125, 0.125], ["O", "48f", 0.4384, 0.125, 0.125]], "relaxed_in": "r²SCAN", "starting_structure": "a calculated one from the Alexandria database"}, "ground_state": {"method": "r²SCAN", "program": "dft", "energy_above_hull_meV_per_atom": 48, "magnetic_order": "none"}, "notes_on_the_results": {"notes": ["In this method it is a semimetal, whose few free carriers depend on how the Fermi level is smeared. Their plasma energy comes out about 0.2 eV, which is too rough to count as a value, and the plasmon gets none either.", "Up to 8 eV, the mean ε₂ of the transitions between bands has local peaks of 23 at 0.9 eV, 4.3 at 3.4 eV, 13 at 5.4 eV and 4.4 at 7.4 eV. It is already over 1 at 0.3 eV, the lowest energy that is looked at, so no onset is given. But it falls under 1 higher up. Counting only energies below 5 eV, it stays there longest from 1.61 eV, and that stretch ends at 2.77 eV.", "Between 0.5 and 5 eV, a small sphere of it in water absorbs with its most prominent peak at 1.19 eV, where its cross-section for each volume is 48 μm² per μm³ and ε is −3.2 + 2.6i. The sphere's plasmon needs ε₁ near −3.5 and a small ε₂.", "The remaining notes are on the crystal's structure and ground state.", "The ground state's bands, in r²SCAN, touch or overlap only slightly, and that functional can close a real gap.", "Spin–orbit coupling takes the ground state's density of states at the Fermi level from 0.04 to 0.01 per eV per atom."]}, "run_times": {"this_property": ["r²SCAN single point with independent-particle optics (22 atoms, 6×6×6 k-mesh, 207 bands, k·p interpolation between the k-points): 95 s on 4 vCPUs (Intel Xeon)."]}}